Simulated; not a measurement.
{"formula": "ZnV3O8", "space_group": "P1", "property": "surface energy and band edges", "of": {"face": "(0 1 0)", "terminations": ["O, with V at 1.78 Å beneath it as cut", "O, with V at 1.68 Å beneath it as cut"]}, "method": {"name": "r²SCAN on a slab", "program": "dft"}, "notes": ["The cut isn't flat, but goes round some atoms.", "The cut breaks 12.6 V–O (1.95 to 2.20 Å) and 4.2 Zn–O (1.96 Å) bonds per nm², for the two new faces together.", "The slab's two sides differ, so its energy and stress are their means, and any pair of numbers is in the order of the terminations.", "The slab is bare and stoichiometric. A learned potential (PET-OMat) chose its cut.", "The remaining notes are on the crystal's structure and ground state.", "r²SCAN can choose the wrong magnetic order, or give one to a crystal that really has none."], "caution": "Some of these results are doubtful; see the notes after them.", "structure": {"cell": {"a": 3.725, "b": 6.29, "c": 6.398, "alpha": 105.32, "beta": 90.19, "gamma": 107.17}, "sites": [["Zn", "1a", 0, 0, 0], ["V", "1a", 0.609, 0.2014, 0.4161], ["V", "1a", 0.6525, 0.4091, 0.9942], ["V", "1a", 0.9133, 0.8032, 0.4227], ["O", "1a", 0.0692, 0.1219, 0.3717], ["O", "1a", 0.1947, 0.3777, 0.9921], ["O", "1a", 0.4457, 0.8724, 0.3899], ["O", "1a", 0.5641, 0.1181, 0.0698], ["O", "1a", 0.6665, 0.319, 0.6932], ["O", "1a", 0.7511, 0.4956, 0.3441], ["O", "1a", 0.8537, 0.7007, 0.065], ["O", "1a", 0.9439, 0.8632, 0.685]], "relaxed_in": "r²SCAN", "starting_structure": "a calculated one from the Alexandria database", "slab": {"atoms": 72, "thickness_A": 17.3, "surface_cell": {"a": 6.4, "b": 7.45, "gamma": 90.2}}}, "values": {"mean_surface_energy_J_per_m2": null, "ionisation_energy_eV": null, "electron_affinity_eV": null}, "ground_state": {"method": "r²SCAN", "program": "dft", "energy_above_hull_meV_per_atom": 57, "magnetic_order": "ferromagnetic"}, "notes_on_the_results": {"notes": ["As cut, the slab has an electric field inside, from a polar cut or from charge that passes between its sides, and it wasn't relaxed. Another termination of this face needn't have one. Such a field tilts a slab's levels, and makes its energy depend on its thickness. So its figures are unreliable, and none is given as a value.", "In r²SCAN+U (U = 1 eV on V) the crystal has a gap of 0.50 eV. Here it's relaxed and cut without the U, which our slabs keep only for closed shells, or for magnets with a clear gap. The slab's d or f electrons may still have settled in other orbitals than the crystal's, which isn't checked directly.", "The remaining notes are on the crystal's structure and ground state.", "The crystal's relaxation began in space group Cm with 12 atoms in the primitive cell, and didn't keep that symmetry.", "Another structure of this formula, a measured one (COD 1525827) in space group Iba2, lies 52 meV per atom below the crystal.", "Without a U, the gap in r²SCAN of a compound with moments on an open d shell can be several times too narrow."], "on_the_method": {"known_error": "None applies, since it gives no value."}}, "run_times": {"this_property": ["The learned potential PET-OMat, first guess at the structure, which DFT may not use (24 atoms): 8 s on 4 vCPUs (AMD EPYC).", "The learned potential PET-OMat, screening and relaxations of candidate slabs, 6 runs: from 83 s (at most 96 atoms, 1 face) to 7.1 min (at most 96 atoms, 12 faces) on 16 vCPUs, summing to 24 min.", "r²SCAN single point, 25 runs (spin-polarised): from 33 s (24 atoms, 120 k-points) to 33 min (120 atoms, 45 k-points, cell with vacuum) on 16 vCPUs (Intel Xeon), summing to 2.6 h.", "r²SCAN single point, 5 runs (spin-polarised, cell with vacuum): from 13 min (120 atoms, 45 k-points) to 24 min (144 atoms, 45 k-points) on 32 vCPUs, summing to 86 min.", "r²SCAN relaxation in a fixed cell, 7 runs (spin-polarised, cell with vacuum): from 3.6 min (72 atoms, 25 k-points, 6 steps) to 58 min (120 atoms, 25 k-points, 14 steps) on 16 vCPUs, summing to 2.5 h.", "r²SCAN single point with band energies (120 atoms, 45 k-points, bands at 17 k-points, spin-polarised, cell with vacuum): 20 min on 32 vCPUs (Intel Xeon).", "r²SCAN single point with band energies (12 atoms, 72 k-points, bands at 1 k-point, spin-polarised): 22 s on 4 vCPUs (Intel Xeon).", "r²SCAN single point with band energies (12 atoms, 128 k-points, bands at 1 k-point, spin-polarised): 16 s on 16 vCPUs (Intel Xeon).", "HSE06 single point with band energies (12 atoms, 72 k-points, bands at 5 k-points, spin-polarised): 87 s on 16 vCPUs (Intel Xeon).", "HSE06 single point, 2 runs (72 atoms, spin-polarised, cell with vacuum): 22 min (9 k-points) and 33 min (8 k-points) on 16 vCPUs (Intel Xeon).", "Together these used 160 vCPU-hours.", "These runs were for 7 cuts of its faces together."]}}